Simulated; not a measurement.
{"material": "amorphous Sb₄₂Se₃₅Te₂₃", "family": "infrared chalcogenide glasses", "design": {"base": "Sb", "second": "Se", "second_percent": 35, "third": "Te", "third_percent": 23, "fourth": null, "fourth_percent": 0}, "nominal_atomic_percent": {"Sb": 42.0, "Se": 35.0, "Te": 23.0}, "method": "One cell of this glass, which learned potentials quenched from the melt and DFT then relaxed. One cell's values scatter about the glass's. The melts were cooled under a load, which was chosen to bring six trial glasses near their measured densities. So fast a quench leaves more disorder than a real glass has, and the composition may really crystallise or unmix. VASP then calculated the cells in r²SCAN+rVV10 at one k-point, without spin. A cell counts as relaxed if no force is over 0.15 eV/Å. A learned potential proposes how the ions follow a strain or a field, and directions in which it slides are pinned. That can leave one cell's modulus a fifth too high. The moduli are Voigt's averages, an upper bound. Neighbours are counted within 0.4 Å of the sum of their covalent radii but not across four-membered rings, and their means are over the atoms. The mean bond length averages each kind of bond's median. The formation energy is from the elements' crystals and molecules, whose runs had their own cutoff and k-meshes, with no correction. The electrons' responses are plain r²SCAN's. The spectrum is of independent electrons on a finer mesh, with the empty bands raised by HSE06's shift. Tauc's line is fitted where α is 100,000 to 400,000 per cm. The index is at 1550 nm, from that spectrum alone. The index leaves out the defects' absorption, below the Tauc gap or under 0.25 eV in r²SCAN. A nearly gapless cell's index can be a fifth from the others'.", "check_against_measurements": {"summary": "Against measurements on chalcogenide films and glasses, this method's mean error, and its root-mean-square error in a change, were: density 3% low and 4% (32 cases, and 1 with no value); Young's modulus 14% low and 20% (32 cases); index 7% high and 11% (18 cases); dielectric constant κ 4% high and 24% (8 cases, and 2 with no value); Tauc gap 22% low and 29% (27 cases). Over amorphous materials of all sorts, they were 1% high and 2% for 50 bond lengths, and 1% high and 13% for 53 coordination numbers. Between like materials the Tauc gap did no better than predicting no change. There were too few cases to judge dielectric constant κ. No formation energy or thermal conductivity was compared.", "properties": {"density": {"bar": "met", "least_change_taken_as_resolved": "10%"}, "Young's modulus": {"bar": "missed, with an error in a change of 20%, against a bar of 13% and 44% for predicting no change", "least_change_taken_as_resolved": "22%"}, "refractive index": {"bar": "missed, with an error in a change of 11%, against a bar of 3.5% and 22% for predicting no change", "least_change_taken_as_resolved": "13%"}, "mean bond length": {"bar": "missed, with an error in a change of 2.7% among films, against a bar of 2% and 22% for predicting no change", "least_change_taken_as_resolved": "4%"}, "mean coordination number": {"bar": "missed, with an error in a change of 13% (15% among films), against a bar of 10% and 69% for predicting no change", "least_change_taken_as_resolved": "17%"}}, "failed": {"Tauc gap, between like materials": "an error in a change of 29%, against a bar of 9% and 24% for predicting no change"}}, "atoms_in_the_cell": {"Sb": 42, "Se": 35, "Te": 23}, "density_g_per_cm3": 5.509, "youngs_modulus_gpa": 18.753, "mean_coordination": 2.5, "mean_bond_length_angstrom": 2.749, "formation_energy_ev_per_atom": -0.112, "static_dielectric_constant": 38.61, "refractive_index": 4.176, "tauc_gap_ev": 0.847, "bulk_modulus_gpa": 17.256, "shear_modulus_gpa": 7.109, "electronic_dielectric_constant": 15.766, "hse06_gap_between_levels_at_gamma_ev": 0.707, "failures": [], "structure_from_the_learned_potential": {"cubic_cell_side_angstrom": 14.733, "positions_angstrom": {"Sb": [[7.897, 9.955, 0.339], [1.367, 4.761, 12.967], [6.319, 9.976, 8.16], [9.706, 13.56, 14.251], [3.838, 8.718, 1.825], [14.667, 9.086, 2.155], [12.908, 0.814, 10.881], [7.221, 5.397, 3.05], [8.745, 13.25, 6.738], [4.88, 5.679, 8.596], [13.271, 3.424, 9.444], [1.51, 1.771, 7.831], [12.902, 1.58, 3.276], [7.005, 4.519, 12.253], [8.416, 1.518, 9.495], [4.095, 8.951, 9.784], [13.143, 14.058, 7.083], [9.258, 1.855, 3.149], [11.89, 5.429, 2.745], [9.601, 6.581, 14.609], [13.832, 7.635, 5.859], [11.475, 10.8, 4.652], [6.371, 10.269, 4.572], [8.58, 7.285, 10.064], [10.584, 1.958, 6.737], [3.108, 1.272, 12.315], [3.495, 12.843, 10.591], [2.068, 1.493, 4.243], [4.611, 14.096, 6.717], [4.589, 4.115, 6.183], [13.821, 11.461, 11.195], [2.733, 12.194, 3.971], [2.037, 5.57, 3.677], [2.306, 8.437, 13.105], [5.824, 12.83, 13.833], [11.894, 10.342, 0.257], [11.69, 2.552, 14.392], [0.198, 13.828, 14.449], [14.192, 7.16, 9.982], [5.159, 2.706, 1.057], [7.474, 1.978, 14.178], [11.144, 10.147, 8.579]], "Se": [[9.57, 8.873, 13.338], [12.154, 6.645, 0.398], [14.02, 5.345, 4.456], [6.409, 6.953, 11.494], [2.327, 3.339, 2.373], [8.142, 12.162, 12.7], [1.919, 10.237, 0.863], [2.03, 4.676, 6.127], [0.283, 0.116, 2.925], [7.775, 14.64, 1.018], [7.677, 1.073, 6.927], [13.471, 11.414, 2.213], [4.554, 11.164, 12.246], [5.199, 10.911, 2.302], [1.184, 3.577, 9.678], [11.906, 8.126, 4.231], [12.177, 12.285, 13.152], [10.129, 3.732, 4.881], [8.223, 9.899, 9.964], [9.892, 11.391, 1.563], [13.305, 2.034, 6.753], [4.218, 11.123, 5.84], [6.491, 3.258, 10.002], [2.363, 6.465, 11.283], [1.13, 12.253, 12.564], [10.072, 3.44, 8.864], [1.429, 6.639, 0.087], [9.476, 3.504, 1.113], [13.501, 3.598, 1.677], [4.082, 1.481, 8.283], [5.872, 5.212, 0.844], [11.875, 0.377, 1.16], [9.578, 10.259, 6.509], [3.895, 3.562, 13.256], [3.239, 7.568, 7.765]], "Te": [[5.04, 6.459, 4.527], [13.403, 10.767, 6.821], [9.819, 4.883, 12.2], [11.612, 7.314, 8.5], [13.225, 5.241, 11.803], [6.544, 2.467, 3.706], [0.46, 14.376, 9.459], [14.581, 1.643, 13.174], [4.253, 14.566, 3.434], [10.096, 1.064, 12.389], [11.042, 13.859, 8.974], [1.764, 13.495, 6.341], [13.719, 8.82, 12.204], [7.243, 6.849, 7.544], [10.978, 13.887, 4.956], [7.496, 12.803, 4.176], [8.399, 8.173, 2.54], [5.077, 8.269, 14.097], [2.097, 10.855, 9.167], [5.973, 12.804, 9.015], [5.908, 0.388, 12.122], [2.972, 14.552, 0.008], [1.346, 8.986, 4.58]]}}, "structure_relaxed_by_dft": {"cubic_cell_side_angstrom": 14.827, "positions_angstrom": {"Sb": [[7.998, 10.176, 0.32], [1.258, 4.73, 13.375], [6.29, 10.139, 8.353], [9.739, 13.755, 14.124], [3.796, 8.615, 1.878], [14.682, 9.131, 2.134], [12.812, 0.628, 10.712], [7.204, 5.542, 3.147], [8.613, 13.308, 6.655], [4.998, 5.678, 8.777], [13.316, 3.302, 9.343], [1.673, 1.704, 7.897], [13.049, 1.337, 3.453], [6.908, 4.829, 12.38], [8.544, 1.532, 9.726], [4.165, 9.039, 10.137], [13.367, 14.213, 6.885], [9.306, 1.968, 3.178], [12.173, 5.233, 2.44], [9.587, 6.732, 14.747], [13.796, 7.834, 5.94], [11.351, 10.765, 4.564], [6.524, 10.306, 4.482], [8.767, 7.37, 9.977], [10.555, 1.873, 6.706], [3.04, 1.29, 12.504], [3.386, 12.92, 10.844], [2.076, 1.356, 4.365], [4.767, 14.031, 6.897], [4.502, 4.278, 6.261], [14.038, 11.376, 11.271], [2.87, 12.201, 4.065], [1.873, 5.535, 3.743], [2.283, 8.509, 13.323], [5.743, 13.062, 14.071], [12.009, 10.534, 0.083], [12.127, 2.583, 14.48], [0.033, 13.932, 14.61], [14.726, 7.013, 10.235], [5.247, 2.724, 1.265], [7.605, 2.255, 14.395], [11.216, 10.149, 8.466]], "Se": [[9.565, 8.987, 13.408], [12.172, 6.774, 0.283], [14.033, 5.394, 4.373], [6.572, 7.288, 11.45], [2.349, 3.254, 2.556], [7.986, 12.311, 12.812], [1.961, 10.217, 0.826], [1.955, 4.866, 6.261], [0.332, 14.665, 3.095], [7.893, 0.04, 0.903], [7.966, 1.085, 6.709], [13.576, 11.519, 2.081], [4.49, 11.287, 12.559], [5.123, 10.847, 2.337], [1.13, 3.463, 9.758], [12.067, 8.226, 4.048], [12.216, 12.382, 13.029], [10.274, 3.751, 4.836], [8.416, 10.012, 9.903], [10.013, 11.63, 1.395], [13.634, 1.95, 6.574], [4.434, 11.18, 5.921], [6.556, 3.247, 10.322], [2.253, 6.339, 11.513], [1.086, 12.262, 12.832], [10.135, 3.409, 8.932], [1.448, 6.711, 0.262], [9.492, 3.605, 1.118], [13.912, 3.684, 1.272], [4.195, 1.327, 8.53], [5.732, 5.298, 1.003], [11.904, 0.464, 1.192], [9.565, 10.196, 6.461], [3.71, 3.61, 13.487], [3.314, 7.586, 8.145]], "Te": [[5.043, 6.62, 4.687], [13.419, 10.795, 6.563], [9.717, 5.004, 12.353], [11.78, 7.388, 8.352], [13.167, 5.133, 11.626], [6.589, 2.63, 3.822], [0.393, 14.425, 9.478], [14.533, 1.524, 13.113], [4.354, 14.627, 3.532], [10.037, 1.182, 12.277], [11.096, 14.085, 8.71], [1.938, 13.467, 6.491], [13.84, 8.757, 12.34], [7.303, 6.83, 7.574], [11.251, 14.224, 4.712], [7.739, 12.788, 3.97], [8.469, 8.36, 2.542], [5.071, 8.235, 14.191], [2.065, 10.844, 9.425], [5.889, 12.836, 9.315], [5.808, 0.492, 12.356], [2.807, 14.722, 0.137], [1.39, 9.057, 4.471]]}}, "run_times": ["melt and quench on a learned NEP in LAMMPS, and an anneal on PET-MAD-S 1.6, 6 runs (100 atoms): 637 to 889 s each on 4 vCPUs (Intel Xeon).", "r²SCAN+rVV10 relaxation in VASP, 6 runs (100 atoms): 502 to 2,021 s each on 16 vCPUs (AMD EPYC, Intel Xeon).", "r²SCAN response to a field in VASP, with no result, 2 runs: 144 to 7,591 s each on 16 vCPUs (AMD EPYC, Intel Xeon).", "r²SCAN+rVV10 elastic constants in VASP, 6 runs (100 atoms): 775 to 3,071 s each on 16 vCPUs (AMD EPYC, Intel Xeon).", "HSE06 levels in VASP, 4 runs (100 atoms): 216 to 308 s each on 16 vCPUs (AMD EPYC, Intel Xeon).", "r²SCAN optical spectrum in VASP, 4 runs (100 atoms): 512 to 802 s each on 16 vCPUs (AMD EPYC, Intel Xeon).", "r²SCAN response to a field in VASP, 2 runs (100 atoms): 2,462 to 5,602 s each on 16 vCPUs (Intel Xeon).", "r²SCAN+rVV10 force constants in VASP, 2 runs (100 atoms): 601 to 755 s each on 16 vCPUs (AMD EPYC, Intel Xeon)."]}